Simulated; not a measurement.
{"formula": "TiCrGe", "space_group": "Pnma", "property": "relaxed structure and formation energy", "method": {"name": "r²SCAN", "program": "dft", "known_error": "On magnetic metals in our tests, it missed measured formation enthalpies by 0.08 eV per atom and volumes by 2% on average. Its competing phases and elements may have used any of our builds. Put on one zero, their energies agreed within 0.13 meV per atom in nine of ten, but about one magnetic run in fifty ended in another state."}, "notes": ["A learned potential took the relaxation's first steps, and DFT finished it. No distortion of lower symmetry was looked for, except any that an order of spins or orbitals brings, so the crystal may be unstable against one.", "The hull is built from a list of measured and predicted phases of these elements, in the same method. Most of those were relaxed by a learned potential and then loosely by DFT, which in a few left the potential's cell as it was.", "In our tests the cohesive energies of 22 transition metals missed by 0.4 eV per atom on average, and a compound carries its elements' errors in proportion.", "The states at the Fermi level are averaged over about 0.1 eV.", "The formation energy is relative to ω-Ti (lower in r²SCAN than its usual form), antiferromagnetic bcc Cr and diamond Ge.", "r²SCAN puts the magnetic metals Cr, Fe and Co too low in energy beside many of their compounds, so one that has been made can seem unstable, most of all where that element is among its competing phases. In our tests, the formation energies of CoSb, Co₂P, Zr₂Co, HfCo₂, FeGe, FeSi and Cr₃Si lay about 0.1 to 0.2 eV per atom above measured ones, but those of Pt's alloys with Cr or Fe (CrPt₃, FePt, FePt₃ and Fe₃Pt) lay about as far below.", "r²SCAN can give a metal moments that are too large, or that the real one lacks, and can choose the wrong order.", "r²SCAN's large moments on Cr made several metals' volumes over 5% too large in our tests."], "caution": "Some of these results are doubtful; see the notes after them.", "values": {"formation_energy_eV_per_atom": -0.442, "energy_above_hull_meV_per_atom": 5, "cohesive_energy_eV_per_atom": 4.46, "band_gap_eV": 0.0, "states_at_fermi_level_per_eV_per_atom": 0.53, "unenhanced_sommerfeld_coefficient_mJ_per_K2_per_mol_of_atoms": 1.24, "density_g_per_cm3": 6.29, "volume_Å3_per_atom": 15.18, "magnetic_order": "antiferromagnetic", "kind_of_order_is_decided_in_this_method": true, "net_moment_μB_per_formula_unit": 0.0, "dimensions_of_bonding": 3, "is_polar": false, "nearest_neighbours_Å": {"Cr–Ge": 2.49, "Ti–Ge": 2.62}, "neighbours": {"Ti": "5 Ge (2 at 2.62, 2 at 2.70 and 1 at 2.77 Å), 6 Cr at 2.93 to 3.23 Å and 6 Ti (2 at 3.25, 2 at 3.50 and 2 at 3.57 Å)", "Cr": "4 Ge (3 at 2.49 and 1 at 2.55 Å), 2 Cr at 2.62 Å and 6 Ti at 2.93 to 3.23 Å", "Ge": "4 Cr (3 at 2.49 and 1 at 2.55 Å) and 5 Ti (2 at 2.62, 2 at 2.70 and 1 at 2.77 Å)"}, "shortest_distances_of_other_pairs_Å": {"Ge–Ge": 3.57}, "lowest_mixture_of_other_formulas": [{"formula": "Ti4Cr2Ge5", "space_group": "Ibam", "share_of_atoms": 0.407, "formation_energy_eV_per_atom": -0.494, "structure_is_from": "the Materials Project"}, {"formula": "Ti5Ge4", "space_group": "Pnma", "share_of_atoms": 0.333, "formation_energy_eV_per_atom": -0.737, "structure_is_from": "the Materials Project"}, {"formula": "Cr", "share_of_atoms": 0.259}], "energy_above_that_mixture_meV_per_atom": 5}, "structure": {"cell": {"a": 6.527, "b": 3.566, "c": 7.83}, "sites": [["Ti", "4c", 0.0415, 0.25, 0.1697], ["Cr", "4c", 0.1288, 0.25, 0.5589], ["Ge", "4c", 0.2494, 0.25, 0.8611]], "relaxed_in": "r²SCAN", "before_relaxation": {"source": "a calculated one from the Open Quantum Materials Database", "space_group": "Pnma", "cell": {"a": 6.616, "b": 3.312, "c": 7.806}, "sites": [["Ti", "4c", 0.0528, 0.25, 0.1659], ["Cr", "4c", 0.1191, 0.25, 0.5604], ["Ge", "4c", 0.2458, 0.25, 0.8614]]}}, "notes_on_the_results": {"notes": ["Another structure of this formula, one built by analogy with a form of TiMnGe, in space group P-62m, lies 3 meV per atom above the crystal, which counts as a tie, and has nearly the same volume."]}, "run_times": {"relaxation_and_ground_state": ["The learned potential PET-OMat, first guess at the structure, which DFT may not use (12 atoms): 9 s on 4 vCPUs (AMD EPYC).", "r²SCAN single point, 15 runs (12 atoms): from 17 s (224 k-points, light settings) to 85 s (168 k-points, spin-polarised, light settings) on 4 vCPUs (Intel Xeon), summing to 11 min.", "r²SCAN single point, 19 runs: from 6 s (12 atoms, 168 k-points, spin-polarised, light settings) to 60 s (24 atoms, 120 k-points, spin-polarised, light settings) on 16 vCPUs, summing to 7.8 min.", "r²SCAN relaxation, 10 runs: from 12 s (12 atoms, 240 k-points, 6 steps) to 37 s (24 atoms, 96 k-points, spin-polarised, 8 steps) on 16 vCPUs, summing to 3.8 min.", "r²SCAN single point, 5 runs (12 atoms, spin-polarised, light settings): from 92 s (168 k-points) to 2.9 min (192 k-points) on 4 vCPUs (Intel Xeon), summing to 10 min.", "r²SCAN single point with band energies (12 atoms, 480 k-points, bands at 226 k-points, spin-polarised): 1.8 min on 16 vCPUs (Intel Xeon).", "Together these used 5.0 vCPU-hours."]}}